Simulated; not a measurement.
{"material": "amorphous SiO₂/largely crystalline HfO₂ with an oxide layer of 75% Dy and 25% Sn", "family": "dipole layers between amorphous silica and largely crystalline hafnia", "design": {"dopant": "Dy", "codopant": "Sn", "share": 25}, "added_cations_1e14_per_cm2": {"Dy": 5.44, "Sn": 1.81}, "method": "Learned potentials made this structure. NEP89 quenched the two films, and PET-MAD relaxed them, and then, with every mass set to 25 u, melted the middle of the stack at 5000 K, held it at 3200 K for 4.5 ps, cooled it to 1400 K in 9 ps and then to 100 K, and relaxed it. r²SCAN in our DFT code at 500 eV (PAW, Γ point, dipole correction) then relaxed it for up to 12 steps, towards 0.12 eV/Å. Atoms tagged 0 stayed where the potentials put them, and those tagged 2 moved as one body. The undoped stacks' and crystalline oxides' values were calculated beforehand in our DFT code, with the same PAW files. A threshold shift is the vacuum step of a blank, which is the same stack with a layer of HfO₂, less this stack's. The learned potential is poor for open 4f shells, so it melted Y in place of Dy, and only the DFT relaxation tells the two apart. There Dy is trivalent, with its 4f electrons held in the core, so their levels are left out of the gap.", "check_against_measurements": "This method missed its check: for six elements, differences between mean shifts were 0.32 V off, where 0.25 was allowed and predicting no change gives 0.44. That supports a large change's direction, and not its size. The other quantities are unchecked. Measured with Dy alone, in other stacks: about −0.25 V from a 1 nm cap, of which an unknown share reached the interface (Van Elshocht et al., Journal of Vacuum Science and Technology B 27, 209, 2009). No measured shift was compared for Sn.", "limits": "There is no silicon channel, gate metal or fixed charge, and the layer was put at the interface by hand. The potentials have no explicit long-range electrostatics. PET-MAD's energies favour large dipoles more than r²SCAN's do, so it probably exaggerates differences between layers. The slab's free faces can set its gap. The melt's height is fixed by an assumed volume for each oxide, which the added thickness mostly repeats.", "note": "This is one small glass. Its step scatters from glass to glass by 0.6 to 1.2 V, depending on the layer, so only the mean of many is a prediction. A state's shares are as our DFT code divides it among the atoms, and another division would give other shares.", "caution": "Some of these results are doubtful; see the notes after them.", "zero_of_the_shifts": "The blank only adds HfO₂ to HfO₂, which should shift nothing, yet its vacuum step lies 0.26 ± 0.05 V from that of the stack with no layer, for an unknown cause. So the zero of these shifts is unsure by about that much, and those from the blank were mostly more negative than the measured ones. This layer's mean shift is negative from the blank and positive from the stack with no layer, so the calculation doesn't show which way it moves a threshold.", "threshold_shift_of_all_cells_V": {"mean": -0.245, "standard_error": 0.073, "cells": 123, "mean_from_the_stack_with_no_layer": 0.01}, "r2SCAN": {"vacuum_step_hafnia_less_silica_eV": -0.739, "slab_gap_eV": 2.006, "highest_filled_state_shares": {"O": 0.94, "Si": 0.01, "Hf": 0.04, "Sn": 0.0, "Dy": 0.01}, "lowest_empty_state_shares": {"O": 0.55, "Si": 0.03, "Hf": 0.03, "Sn": 0.38, "Dy": 0.02}, "threshold_shift_V": -0.029, "largest_force_left_eV_per_angstrom": 1.085, "dopants": {"Dy": {"effective_coordination_number": 5.19, "oxygen_bond_angstrom": 2.268, "share_of_its_oxygens_on_Si": 0.64, "share_of_its_oxygens_on_Hf": 0.36}, "Sn": {"effective_coordination_number": 5.32, "oxygen_bond_angstrom": 2.054, "share_of_its_oxygens_on_Si": 0.3, "share_of_its_oxygens_on_Hf": 0.6}}, "Si_O_Si_bridges": 41, "oxygens_on_one_Si": 14, "O_O_bonds": 0}, "structure_from_the_learned_potentials": {"cell_angstrom": [10.5, 10.5, 29.0], "elements": "O Si Si O O Si Si O O Si O O O O O O Si Si O O O O O Si O O O O O Si O O Si Si Si O O O O O Si O Si O O Si O Si O O O O O O Si Si Si O Si O Si O O O O O Si Si Si O O O O O Hf O O O O O Hf O Hf O Hf O O O O Hf O O O O O Hf O Hf Hf O Hf O O Hf Hf O O O O Hf O O Hf O O Hf Hf O Hf Hf O Hf Hf O O O Hf O O O O Hf O Hf O O Hf Hf O O O O O O Sn O Dy O O O O Dy O Dy O O O Dy O Sn O Dy O Dy O", "tags": "100010010110110111110011000011111010011100101100100110011100101100100111222212212121221211222221122221211212112212211212111111212112211222111111111111111111111111111", "positions_angstrom": [[1.171, 2.517, 10.614], [0.858, 0.258, 6.524], [0.683, 7.931, 6.177], [0.767, 7.976, 7.807], [6.315, 0.147, 11.882], [5.648, 7.048, 6.431], [1.409, 3.101, 6.59], [6.592, 5.582, 14.316], [6.904, 7.275, 5.379], [5.914, 0.144, 10.345], [2.327, 8.749, 14.735], [8.52, 2.298, 8.052], [2.19, 0.284, 11.432], [8.52, 9.48, 12.357], [2.857, 6.079, 7.896], [3.563, 8.547, 12.019], [3.518, 2.582, 13.872], [7.061, 9.835, 13.101], [0.724, 6.653, 14.159], [2.185, 8.737, 9.838], [10.346, 3.455, 6.331], [1.143, 9.414, 5.643], [2.952, 2.765, 12.341], [0.83, 8.316, 14.4], [4.306, 6.373, 5.775], [8.108, 4.556, 6.83], [7.948, 8.412, 7.464], [8.141, 2.042, 5.579], [9.545, 7.347, 11.114], [7.607, 2.566, 9.414], [6.896, 6.751, 11.136], [10.252, 8.703, 15.523], [6.346, 3.914, 14.131], [8.178, 8.204, 5.843], [9.801, 8.88, 11.582], [1.36, 10.481, 8.047], [1.685, 6.778, 5.649], [4.336, 10.385, 10.137], [6.579, 9.418, 9.483], [3.777, 6.406, 10.554], [8.206, 0.493, 6.132], [6.148, 6.028, 7.579], [8.466, 3.582, 12.117], [6.993, 0.261, 7.227], [2.33, 3.203, 14.844], [3.124, 9.612, 10.893], [1.627, 2.932, 8.177], [8.802, 3.104, 6.656], [10.27, 9.503, 10.092], [5.395, 8.51, 7.16], [6.852, 3.969, 9.082], [8.507, 2.617, 10.782], [1.542, 5.124, 9.99], [9.749, 0.4, 6.647], [2.838, 5.842, 6.302], [1.928, 3.513, 9.64], [8.345, 6.316, 10.691], [6.155, 2.563, 18.092], [6.639, 9.308, 7.896], [1.596, 1.596, 5.956], [1.744, 1.739, 11.939], [2.412, 4.269, 6.017], [9.416, 3.518, 13.442], [6.425, 1.5, 9.638], [9.667, 7.594, 5.653], [8.064, 9.692, 5.138], [3.11, 5.532, 9.426], [0.899, 9.18, 8.898], [7.376, 5.182, 8.148], [8.413, 6.019, 9.075], [0.674, 1.524, 13.083], [3.526, 3.931, 9.472], [4.538, 6.507, 22.051], [4.208, 8.257, 23.862], [3.059, 10.007, 23.436], [7.017, 4.757, 23.816], [0.718, 2.861, 18.148], [9.461, 8.26, 23.859], [7.059, 10.011, 21.856], [5.068, 8.048, 16.388], [0.396, 1.258, 22.329], [1.014, 8.247, 20.22], [5.652, 4.757, 22.337], [8.431, 1.303, 19.992], [3.062, 3.007, 23.433], [1.764, 4.763, 23.812], [2.155, 5.36, 17.777], [7.065, 6.501, 21.854], [10.385, 6.746, 18.112], [7.371, 10.072, 19.746], [4.535, 3.007, 22.043], [4.534, 10.01, 22.051], [9.787, 6.511, 22.046], [1.763, 1.258, 23.802], [9.46, 4.763, 23.862], [1.82, 10.076, 19.708], [3.568, 7.033, 19.08], [8.315, 6.508, 23.439], [5.65, 1.26, 22.341], [9.458, 1.253, 23.857], [8.314, 3.008, 23.444], [8.703, 2.874, 17.947], [1.81, 3.011, 21.85], [2.056, 3.076, 19.688], [4.305, 5.054, 18.586], [7.066, 3.008, 21.858], [3.048, 1.272, 19.919], [9.786, 3.012, 22.054], [8.53, 10.493, 17.701], [6.452, 6.444, 16.271], [9.78, 10.008, 22.041], [7.019, 8.257, 23.808], [9.912, 4.66, 17.85], [1.81, 10.005, 21.849], [1.814, 6.507, 21.849], [7.294, 3.049, 19.608], [7.383, 6.564, 19.812], [4.204, 1.262, 23.862], [4.869, 8.381, 18.363], [3.062, 6.506, 23.437], [3.022, 4.8, 20.173], [4.589, 1.248, 18.511], [1.63, 6.358, 19.528], [8.884, 5.051, 11.56], [0.49, 4.722, 20.087], [3.419, 9.747, 18.518], [0.401, 4.762, 22.335], [4.641, 5.318, 16.553], [1.767, 8.26, 23.806], [8.301, 5.379, 16.633], [0.594, 1.255, 20.235], [8.314, 10.007, 23.438], [7.016, 1.262, 23.817], [9.47, 8.537, 17.406], [5.948, 8.288, 20.237], [4.207, 4.753, 23.856], [0.4, 8.261, 22.331], [5.648, 8.259, 22.337], [3.382, 6.089, 13.472], [5.867, 1.254, 20.256], [5.871, 4.702, 20.15], [8.421, 8.29, 19.394], [6.047, 10.08, 18.326], [7.154, 3.147, 15.247], [9.907, 1.325, 18.502], [0.486, 10.091, 18.189], [4.34, 9.725, 14.932], [4.824, 0.764, 16.52], [0.208, 4.492, 15.918], [8.388, 4.898, 19.449], [6.078, 6.491, 18.311], [2.568, 5.298, 15.554], [0.505, 8.732, 12.722], [2.025, 6.816, 12.095], [4.765, 3.594, 14.095], [6.915, 3.608, 12.616], [3.782, 1.032, 14.012], [9.28, 5.408, 14.682], [3.65, 3.106, 18.348], [0.305, 2.299, 14.927], [6.061, 8.592, 13.479], [7.007, 1.303, 16.352], [7.097, 0.19, 14.446], [5.207, 6.881, 12.421], [7.825, 7.908, 16.546]]}, "structure_after_r2SCAN": {"cell_angstrom": [10.5, 10.5, 29.0], "elements": "O Si Si O O Si Si O O Si O O O O O O Si Si O O O O O Si O O O O O Si O O Si Si Si O O O O O Si O Si O O Si O Si O O O O O O Si Si Si O Si O Si O O O O O Si Si Si O O O O O Hf O O O O O Hf O Hf O Hf O O O O Hf O O O O O Hf O Hf Hf O Hf O O Hf Hf O O O O Hf O O Hf O O Hf Hf O Hf Hf O Hf Hf O O O Hf O O O O Hf O Hf O O Hf Hf O O O O O O Sn O Dy O O O O Dy O Dy O O O Dy O Sn O Dy O Dy O", "tags": "100010010110110111110011000011111010011100101100100110011100101100100111222212212121221211222221122221211212112212211212111111212112211222111111111111111111111111111", "positions_angstrom": [[0.891, 2.638, 10.602], [0.858, 0.258, 6.524], [0.683, 7.931, 6.177], [0.767, 7.976, 7.807], [6.22, 0.18, 11.803], [5.648, 7.048, 6.431], [1.409, 3.101, 6.59], [6.502, 5.598, 13.781], [6.904, 7.275, 5.379], [5.819, 0.206, 10.271], [2.068, 8.633, 14.6], [8.52, 2.298, 8.052], [1.954, 0.394, 11.241], [8.409, 9.329, 12.034], [2.857, 6.079, 7.896], [3.547, 8.772, 12.018], [3.516, 2.624, 13.515], [7.082, 9.816, 12.897], [0.708, 6.58, 13.577], [2.138, 8.735, 9.898], [10.346, 3.455, 6.331], [1.143, 9.414, 5.643], [2.666, 2.951, 12.144], [0.654, 8.2, 14.025], [4.306, 6.373, 5.775], [8.108, 4.556, 6.83], [7.948, 8.412, 7.464], [8.141, 2.042, 5.579], [9.721, 7.269, 10.966], [7.59, 2.549, 9.358], [7.054, 6.77, 11.026], [9.872, 8.276, 14.98], [6.289, 3.924, 13.706], [8.178, 8.204, 5.843], [9.758, 8.849, 11.358], [1.36, 10.481, 8.047], [1.685, 6.778, 5.649], [4.221, 10.546, 10.068], [6.46, 9.43, 9.473], [3.872, 6.477, 10.367], [8.206, 0.493, 6.132], [6.148, 6.028, 7.579], [8.532, 3.485, 11.942], [6.993, 0.261, 7.227], [2.491, 3.28, 14.665], [3.043, 9.775, 10.858], [1.627, 2.932, 8.177], [8.802, 3.104, 6.656], [10.174, 9.523, 9.926], [5.395, 8.51, 7.16], [6.852, 3.969, 9.082], [8.605, 2.53, 10.64], [1.568, 5.194, 9.974], [9.749, 0.4, 6.647], [2.838, 5.842, 6.302], [1.838, 3.539, 9.652], [8.473, 6.276, 10.581], [5.871, 2.561, 17.533], [6.639, 9.308, 7.896], [1.596, 1.596, 5.956], [1.545, 1.808, 11.871], [2.412, 4.269, 6.017], [9.442, 3.448, 13.295], [6.373, 1.533, 9.573], [9.667, 7.594, 5.653], [8.064, 9.692, 5.138], [3.159, 5.489, 9.367], [0.899, 9.18, 8.898], [7.376, 5.182, 8.148], [8.518, 5.958, 8.993], [0.71, 1.46, 13.242], [3.478, 3.886, 9.514], [4.236, 6.418, 21.375], [3.906, 8.167, 23.186], [2.758, 9.918, 22.76], [6.715, 4.668, 23.14], [0.495, 2.383, 16.816], [9.159, 8.17, 23.183], [6.758, 9.921, 21.18], [4.695, 7.942, 15.778], [0.094, 1.168, 21.654], [0.794, 8.157, 19.527], [5.351, 4.667, 21.662], [8.147, 1.235, 19.383], [2.761, 2.917, 22.758], [1.463, 4.673, 23.136], [1.966, 5.278, 17.162], [6.764, 6.412, 21.178], [10.148, 6.677, 17.577], [7.057, 10.034, 19.12], [4.234, 2.918, 21.367], [4.232, 9.92, 21.376], [9.485, 6.421, 21.37], [1.461, 1.168, 23.126], [9.158, 4.673, 23.186], [1.547, 9.985, 19.03], [3.327, 6.916, 18.449], [8.014, 6.418, 22.763], [5.349, 1.17, 21.665], [9.156, 1.164, 23.182], [8.012, 2.919, 22.768], [8.524, 2.849, 17.411], [1.508, 2.922, 21.174], [1.815, 3.002, 18.976], [4.114, 4.928, 17.98], [6.764, 2.918, 21.182], [2.767, 1.198, 19.244], [9.484, 2.922, 21.378], [8.229, 10.415, 17.13], [6.242, 6.495, 15.697], [9.478, 9.918, 21.365], [6.717, 8.167, 23.132], [9.551, 4.708, 17.259], [1.508, 9.915, 21.173], [1.513, 6.417, 21.174], [7.037, 3.013, 19.021], [7.113, 6.575, 19.2], [3.903, 1.172, 23.186], [4.593, 8.308, 17.751], [2.76, 6.417, 22.761], [2.761, 4.658, 19.551], [4.316, 1.174, 17.88], [1.435, 6.264, 18.892], [8.965, 5.019, 11.515], [0.222, 4.468, 19.186], [3.132, 9.655, 17.867], [0.099, 4.672, 21.659], [4.521, 5.232, 15.968], [1.465, 8.17, 23.13], [8.144, 5.469, 15.986], [0.336, 1.283, 19.462], [8.012, 9.917, 22.762], [6.714, 1.172, 23.141], [9.197, 8.445, 16.94], [5.678, 8.221, 19.565], [3.905, 4.664, 23.181], [0.098, 8.171, 21.655], [5.346, 8.169, 21.662], [3.395, 6.224, 13.094], [5.578, 1.141, 19.589], [5.588, 4.598, 19.504], [8.191, 8.25, 18.844], [5.756, 10.017, 17.66], [6.966, 3.15, 14.875], [9.59, 1.193, 17.875], [0.183, 9.951, 17.528], [4.028, 9.642, 14.388], [4.566, 0.732, 15.881], [0.061, 4.619, 15.358], [8.091, 4.898, 18.812], [5.829, 6.432, 17.702], [2.588, 5.562, 15.07], [0.472, 8.851, 12.468], [2.01, 6.944, 11.702], [4.724, 3.661, 13.494], [6.959, 3.534, 12.272], [3.701, 1.058, 13.412], [9.167, 5.624, 14.07], [3.358, 3.025, 17.654], [0.505, 2.79, 14.719], [6.062, 8.613, 13.328], [6.742, 1.251, 15.856], [7.461, 0.228, 14.121], [5.262, 6.934, 12.162], [7.461, 7.987, 16.136]]}, "notes_on_the_results": {"known_limit": "Where our DFT code holds a lanthanide's 4f shell in the core, it uses pslibrary's PAW files with an added f projector. That projector was set by agreement with VASP, so a repeat in VASP isn't wholly independent. "}, "run_times": ["melt and quench of 2 cells with the learned potential PET-MAD, 64 runs (165 atoms): 2,145 to 5,283 s each on 4 vCPUs (AMD EPYC, Intel Xeon).", "r²SCAN relaxation in our DFT code, 126 runs (165 atoms): 118 to 1,327 s each on 16 vCPUs (AMD EPYC, Intel Xeon).", "HSE06 single point in our DFT code, 4 runs (165 atoms): 868 to 1,175 s each on 16 vCPUs (AMD EPYC, Intel Xeon)."]}